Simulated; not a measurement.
{"formula": "ScRuRhGa", "space_group": "F-43m", "property": "optical response and colour of a metal", "method": {"name": "r²SCAN", "program": "dft", "known_error": "In our tests on 21 metals, its reflectance near 633 nm missed the measured one by 4 percentage points in the median, but by 19 to 28 in copper, TiN and AuAl₂, and in an earlier test by 38 in VN."}, "notes": ["The spectrum is that of independent particles, without local fields or spin–orbit coupling. The free electrons' damping isn't calculated, but taken as 0.1 eV. The transitions between bands are smeared by 0.1 eV, and their lifetimes, which would smooth peaks and dips, are left out.", "A reflectance is a flat surface's at normal incidence, and the colour is that of its mirror reflection in daylight. They and ε are means over polarisations. The film is free-standing and has that mean ε, and the sunlight is AM1.5G. The sphere is far smaller than the wavelength, and a value for a range is a mean over photon energy. The dip is the lowest clear local minimum from 390 to 750 nm, and its place is only rough.", "The lowest plasmon is taken as the first energy at which ε₁ rises through zero with an ε₂ under 2, or under 5 if that zero is sharp. The strongest peak of energy loss can lie far higher. Over 8 eV ε₁ often grazes zero, so the plasmon can be many eV wide, and another zero could have counted. Its energy hasn't been tested against measurement."], "caution": "The crystal's structure or ground state is in some doubt; see the notes after the results.", "values": {"unscreened_plasma_energy_of_free_electrons_eV": 5.06, "lowest_plasmon_eV": 14.23, "interband_onset_eV": null, "reflectance_percent": {"450 nm": 38, "550 nm": 47, "633 nm": 50, "650 nm": 50}, "permittivity_at_633_nm": {"ε1": 2.1, "ε2": 18}, "dip_in_reflectance": {"wavelength_nm": 440, "reflectance_percent": 37}, "interband_ε2": {"0.5 eV": 43, "0.75 eV": 24, "1 eV": 19, "1.25 eV": 11, "1.5 eV": 16, "2 eV": 17, "3 eV": 12, "5 eV": 13}, "colour_CIELAB": {"L*": 73, "a*": 3, "b*": 9, "C*": 9}, "sunlight_absorbed_by_an_opaque_piece_percent": 47, "daylight_through_a_10_nm_film_percent": 31, "absorption_of_a_small_sphere_in_water_um2_per_um3": {"400 to 700 nm": 14, "700 to 1350 nm": 7.4}, "mean_interband_ε2_from_800_to_2500_nm": 20}, "structure": {"cell": {"a": 6.186}, "sites": [["Sc", "4a", 0, 0, 0], ["Ru", "4c", 0.25, 0.25, 0.25], ["Rh", "4d", 0.75, 0.75, 0.75], ["Ga", "4b", 0.5, 0.5, 0.5]], "relaxed_in": "r²SCAN", "starting_structure": "a calculated one from the Alexandria database"}, "ground_state": {"method": "r²SCAN", "program": "dft", "energy_above_hull_meV_per_atom": 25, "magnetic_order": "none"}, "notes_on_the_results": {"notes": ["The mean ε₁ first rises through zero at 1.32 eV, but with an ε₂ of 12 that is too damped to count as a plasmon. The lowest zero that is sharp, or has little loss, is the plasmon at 14.23 eV.", "Up to 8 eV, the mean ε₂ of the transitions between bands has local peaks of 19 at 1.8 eV, 19 at 3.6 eV and 21 at 4.6 eV. It is already over 1 at 0.3 eV, the lowest energy that is looked at, so no onset is given. A clear window, in which it stays under 1 just above the plasmon, is looked for only where the plasmon lies under 5 eV.", "Between 0.5 and 5 eV, a small sphere of it in water absorbs with its most prominent peak at 4.00 eV, where its cross-section for each volume is 28 μm² per μm³ and ε is 1.5 + 13i. By 5 eV that cross-section has risen further, to 38. The sphere's plasmon needs ε₁ near −3.5 and a small ε₂.", "The remaining notes are on the crystal's structure and ground state.", "The crystal lies 25 meV per atom above another structure of this formula, one from Alexandria in space group Pmmm."]}, "run_times": {"this_property": ["r²SCAN single point with independent-particle optics (4 atoms, 1,024 k-points, 63 bands, k·p interpolation between the k-points): 24 s on 4 vCPUs (AMD EPYC)."]}}